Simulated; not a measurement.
{"material": "amorphous SiO₂/largely crystalline HfO₂ with an oxide layer of 50% La and 50% Mg", "family": "dipole layers between amorphous silica and largely crystalline hafnia", "design": {"dopant": "La", "codopant": "Mg", "share": 50}, "added_cations_1e14_per_cm2": {"La": 3.63, "Mg": 3.63}, "method": "Learned potentials made this structure. NEP89 quenched the two films, and PET-MAD relaxed them, and then, with every mass set to 25 u, melted the middle of the stack at 5000 K, held it at 3200 K for 4.5 ps, cooled it to 1400 K in 9 ps and then to 100 K, and relaxed it. r²SCAN at 500 eV (PAW, Γ point, dipole correction) then relaxed it for up to 12 steps, towards 0.12 eV/Å. Atoms tagged 0 stayed where the potentials put them, and those tagged 2 moved as one body. The undoped stacks' and crystalline oxides' values were calculated beforehand in the DFT code, with the same PAW files. A threshold shift is the vacuum step of a blank, which is the same stack with a layer of HfO₂, less this stack's.", "check_against_measurements": "This method missed its check: for six elements, differences between mean shifts were 0.32 V off, where 0.25 was allowed and predicting no change gives 0.44. That supports a large change's direction, and not its size. The other quantities are unchecked.", "limits": "There is no silicon channel, gate metal or fixed charge, and the layer was put at the interface by hand. The potentials have no explicit long-range electrostatics. PET-MAD's energies favour large dipoles more than r²SCAN's do, so it probably exaggerates differences between layers. The slab's free faces can set its gap. The melt's height is fixed by an assumed volume for each oxide, which the added thickness mostly repeats.", "note": "This is one small glass. Its step scatters from glass to glass by 0.6 to 1.2 V, depending on the layer, so only the mean of many is a prediction. A state's shares are as the DFT code divides it among the atoms, and another division would give other shares.", "zero_of_the_shifts": "The blank only adds HfO₂ to HfO₂, which should shift nothing, yet its vacuum step lies 0.26 ± 0.05 V from that of the stack with no layer, for an unknown cause. So the zero of these shifts is unsure by about that much, and those from the blank were mostly more negative than the measured ones.", "threshold_shift_of_all_cells_V": {"mean": -0.512, "standard_error": 0.077, "cells": 128, "mean_from_the_stack_with_no_layer": -0.247}, "r2SCAN": {"vacuum_step_hafnia_less_silica_eV": -0.833, "slab_gap_eV": 3.695, "highest_filled_state_shares": {"O": 0.95, "Si": 0.02, "Hf": 0.01, "Mg": 0.0, "La": 0.02}, "lowest_empty_state_shares": {"O": 0.46, "Si": 0.0, "Hf": 0.54, "Mg": 0.0, "La": 0.0}, "threshold_shift_V": 0.379, "largest_force_left_eV_per_angstrom": 0.062, "dopants": {"La": {"effective_coordination_number": 5.27, "oxygen_bond_angstrom": 2.446, "share_of_its_oxygens_on_Si": 0.71, "share_of_its_oxygens_on_Hf": 0.33}, "Mg": {"effective_coordination_number": 4.26, "oxygen_bond_angstrom": 2.005, "share_of_its_oxygens_on_Si": 0.83, "share_of_its_oxygens_on_Hf": 0.33}}, "Si_O_Si_bridges": 38, "oxygens_on_one_Si": 20, "O_O_bonds": 0}, "structure_from_the_learned_potentials": {"cell_angstrom": [10.5, 10.5, 29.0], "elements": "O O Si Si Si O O O Si O O Si O O Si O Si O Si Si O O O O O Si O Si O O O O Si O Si Si O O Si O O O O Si O O O O O O Si O O Si O O O O O O Si O Si O Si Si O O O Si Si O O O O O O O Hf O O Hf O Hf O Hf Hf O Hf O Hf Hf O O Hf O O O Hf O O O O O O Hf O O Hf O O Hf O O Hf O Hf O Hf O Hf Hf Hf O Hf O Hf O O O Hf O O O O O O O O O Hf O O Hf O O O Mg O O Mg O O Mg La La Mg La O O O La", "tags": "111000111001100110111010000111100000001000100111101011110011111010111000221111211121221112211211222122211221112111112111122122111212121122111112111111111111111111", "positions_angstrom": [[6.064, 10.328, 10.918], [3.978, 8.698, 12.083], [0.879, 6.678, 11.048], [5.177, 0.056, 6.905], [10.236, 8.836, 7.291], [8.065, 0.122, 8.604], [8.721, 1.136, 15.758], [2.42, 10.314, 10.471], [5.284, 2.731, 13.754], [1.141, 4.42, 7.685], [4.697, 5.555, 5.725], [0.114, 2.258, 11.119], [1.51, 8.107, 11.449], [2.021, 5.082, 5.32], [1.091, 3.98, 6.118], [6.117, 6.409, 14.11], [7.422, 9.801, 11.75], [6.965, 6.523, 6.868], [9.364, 10.406, 9.575], [4.886, 5.357, 9.417], [1.121, 6.355, 9.451], [5.476, 10.496, 8.468], [8.032, 6.68, 9.344], [4.266, 1.364, 6.506], [8.49, 2.088, 6.876], [3.159, 6.142, 5.85], [2.283, 10.496, 5.535], [5.654, 1.018, 9.763], [7.689, 5.74, 12.004], [1.706, 2.479, 10.39], [4.928, 6.926, 9.539], [9.384, 10.019, 6.495], [2.674, 8.983, 6.048], [4.204, 9.258, 6.626], [2.622, 1.268, 6.518], [8.585, 3.684, 6.532], [8.774, 4.814, 7.712], [2.877, 6.382, 7.438], [2.548, 1.213, 9.664], [6.706, 0.15, 6.299], [2.934, 7.616, 5.167], [1.292, 8.655, 6.88], [10.075, 9.822, 14.113], [8.154, 0.487, 7.026], [1.854, 2.555, 5.94], [7.195, 8.159, 11.413], [3.267, 4.794, 9.379], [4.45, 4.194, 13.964], [5.356, 4.576, 10.747], [9.471, 7.399, 7.098], [3.433, 4.333, 15.283], [7.084, 4.106, 5.941], [9.236, 3.088, 11.311], [1.122, 9.729, 14.439], [6.689, 2.176, 9.806], [4.056, 1.932, 13.038], [10.009, 3.853, 5.686], [5.543, 4.683, 8.088], [2.014, 10.154, 13.067], [9.789, 6.993, 11.235], [8.216, 6.884, 10.96], [2.543, 2.956, 15.282], [2.516, 9.306, 11.754], [2.164, 1.002, 8.078], [7.65, 6.05, 13.74], [2.068, 5.464, 8.501], [10.313, 1.152, 9.919], [4.109, 1.647, 9.933], [8.435, 4.754, 14.337], [8.352, 6.4, 7.731], [6.032, 5.204, 6.615], [10.206, 9.215, 8.872], [9.322, 3.271, 22.189], [1.816, 10.131, 21.57], [7.363, 6.799, 21.354], [5.173, 9.39, 19.023], [7.528, 3.709, 17.346], [9.998, 6.366, 18.025], [3.259, 8.532, 22.019], [8.822, 10.007, 11.01], [5.078, 3.586, 19.078], [6.047, 7.38, 19.714], [9.901, 8.615, 23.833], [5.846, 3.734, 20.904], [1.847, 1.536, 23.495], [3.028, 1.495, 21.832], [5.719, 10.103, 16.932], [4.985, 5.672, 20.935], [8.314, 9.282, 15.02], [4.076, 3.313, 21.985], [8.633, 1.352, 21.984], [0.616, 10.477, 19.844], [0.061, 8.467, 19.615], [6.757, 4.687, 22.729], [6.002, 10.254, 20.857], [2.335, 4.996, 19.88], [9.713, 6.965, 21.948], [7.159, 7.678, 23.76], [5.884, 6.551, 22.808], [1.886, 3.016, 17.954], [9.827, 10.106, 21.694], [1.452, 3.487, 21.695], [1.928, 8.583, 23.649], [6.738, 1.233, 17.956], [1.988, 10.231, 18.202], [0.573, 6.858, 23.409], [1.67, 6.747, 21.71], [2.142, 1.59, 20.074], [3.255, 8.422, 18.206], [1.762, 8.324, 14.887], [1.839, 4.962, 23.718], [8.98, 8.399, 18.223], [7.532, 9.268, 17.12], [1.543, 5.484, 11.888], [8.67, 1.617, 17.618], [2.802, 8.156, 20.141], [8.666, 5.175, 21.95], [7.574, 6.77, 18.559], [8.632, 4.918, 18.571], [9.591, 0.021, 18.41], [0.974, 6.647, 19.64], [2.97, 5.108, 22.009], [0.459, 3.32, 23.389], [4.629, 6.851, 18.419], [8.329, 8.474, 22.355], [9.843, 1.354, 23.677], [2.412, 1.4, 17.004], [10.149, 5.034, 20.182], [7.502, 9.036, 20.122], [7.326, 10.268, 22.353], [0.881, 3.27, 19.672], [9.863, 5.145, 23.73], [6.568, 2.888, 12.779], [5.343, 8.323, 21.572], [7.649, 4.376, 20.236], [0.623, 2.093, 12.662], [3.889, 6.698, 23.07], [4.254, 10.456, 22.257], [4.066, 9.012, 16.501], [1.961, 6.937, 17.854], [5.697, 2.916, 17.21], [6.656, 1.769, 21.046], [6.153, 9.433, 15.098], [0.635, 10.204, 23.283], [2.717, 5.758, 15.107], [10.038, 1.691, 20.376], [4.348, 1.258, 17.12], [2.235, 1.618, 13.77], [7.609, 10.332, 13.222], [1.596, 0.521, 15.353], [5.261, 8.395, 10.629], [9.82, 3.236, 18.231], [5.885, 2.372, 15.214], [7.149, 3.605, 11.018], [0.531, 6.612, 15.755], [8.664, 2.479, 13.787], [3.762, 5.061, 18.479], [3.266, 3.965, 11.693], [9.767, 8.442, 16.4], [8.481, 7.417, 14.188], [4.305, 4.353, 16.669], [4.404, 7.809, 14.458]]}, "structure_after_r2SCAN": {"cell_angstrom": [10.5, 10.5, 29.0], "elements": "O O Si Si Si O O O Si O O Si O O Si O Si O Si Si O O O O O Si O Si O O O O Si O Si Si O O Si O O O O Si O O O O O O Si O O Si O O O O O O Si O Si O Si Si O O O Si Si O O O O O O O Hf O O Hf O Hf O Hf Hf O Hf O Hf Hf O O Hf O O O Hf O O O O O O Hf O O Hf O O Hf O O Hf O Hf O Hf O Hf Hf Hf O Hf O Hf O O O Hf O O O O O O O O O Hf O O Hf O O O Mg O O Mg O O Mg La La Mg La O O O La", "tags": "111000111001100110111010000111100000001000100111101011110011111010111000221111211121221112211211222122211221112111112111122122111212121122111112111111111111111111", "positions_angstrom": [[6.058, 10.278, 10.877], [3.967, 8.544, 11.951], [0.831, 6.558, 11.0], [5.177, 0.056, 6.905], [10.236, 8.836, 7.291], [8.065, 0.122, 8.604], [8.576, 0.574, 15.649], [2.454, 10.225, 10.384], [5.171, 2.33, 13.622], [1.141, 4.42, 7.685], [4.697, 5.555, 5.725], [0.047, 2.166, 11.11], [1.513, 7.98, 11.267], [2.021, 5.082, 5.32], [1.091, 3.98, 6.118], [5.991, 5.976, 13.887], [7.39, 9.715, 11.713], [6.965, 6.523, 6.868], [9.345, 10.384, 9.568], [4.866, 5.32, 9.416], [1.029, 6.282, 9.402], [5.476, 10.496, 8.468], [8.038, 6.69, 9.321], [4.266, 1.364, 6.506], [8.49, 2.088, 6.876], [3.159, 6.142, 5.85], [2.283, 10.496, 5.535], [5.642, 1.01, 9.761], [7.649, 5.56, 11.853], [1.685, 2.382, 10.457], [4.933, 6.886, 9.49], [9.384, 10.019, 6.495], [2.674, 8.983, 6.048], [4.204, 9.258, 6.626], [2.622, 1.268, 6.518], [8.585, 3.684, 6.532], [8.774, 4.814, 7.712], [2.877, 6.382, 7.438], [2.544, 1.169, 9.664], [6.706, 0.15, 6.299], [2.934, 7.616, 5.167], [1.292, 8.655, 6.88], [9.934, 9.344, 13.885], [8.154, 0.487, 7.026], [1.854, 2.555, 5.94], [7.19, 8.078, 11.379], [3.246, 4.782, 9.381], [4.342, 3.777, 13.934], [5.316, 4.525, 10.743], [9.471, 7.399, 7.098], [3.239, 3.846, 15.188], [7.084, 4.106, 5.941], [9.193, 3.02, 11.29], [0.979, 9.299, 14.212], [6.68, 2.161, 9.764], [3.93, 1.602, 12.858], [10.009, 3.853, 5.686], [5.543, 4.683, 8.088], [1.912, 9.887, 12.932], [9.761, 6.892, 11.275], [8.202, 6.796, 10.938], [2.376, 2.467, 15.159], [2.515, 9.155, 11.61], [2.164, 1.002, 8.078], [7.551, 5.726, 13.589], [2.068, 5.464, 8.501], [10.29, 1.135, 9.849], [4.095, 1.639, 9.92], [8.383, 4.46, 14.189], [8.352, 6.4, 7.731], [6.032, 5.204, 6.615], [10.206, 9.215, 8.872], [9.066, 2.638, 21.974], [1.561, 9.498, 21.356], [7.108, 6.169, 21.149], [4.933, 8.809, 18.825], [7.327, 3.114, 17.139], [9.77, 5.779, 17.748], [3.003, 7.899, 21.804], [8.796, 10.002, 11.011], [4.843, 2.947, 18.906], [5.822, 6.765, 19.514], [9.645, 7.982, 23.619], [5.617, 3.098, 20.72], [1.591, 0.904, 23.28], [2.772, 0.862, 21.618], [5.51, 9.546, 16.737], [4.736, 5.04, 20.722], [8.188, 8.937, 14.902], [3.82, 2.68, 21.77], [8.378, 0.719, 21.77], [0.361, 9.848, 19.638], [-0.192, 7.841, 19.424], [6.502, 4.055, 22.515], [5.743, 9.63, 20.657], [2.092, 4.391, 19.673], [9.457, 6.332, 21.733], [6.904, 7.045, 23.546], [5.628, 5.919, 22.594], [1.678, 2.44, 17.78], [9.572, 9.474, 21.479], [1.196, 2.854, 21.481], [1.672, 7.95, 23.434], [6.51, 0.654, 17.792], [1.768, 9.634, 18.012], [0.318, 6.225, 23.194], [1.415, 6.114, 21.496], [1.878, 0.966, 19.864], [3.039, 7.838, 18.003], [1.616, 7.865, 14.557], [1.584, 4.329, 23.504], [8.751, 7.788, 18.012], [7.308, 8.683, 16.929], [1.509, 5.371, 11.836], [8.451, 1.031, 17.513], [2.544, 7.533, 19.925], [8.411, 4.542, 21.735], [7.349, 6.159, 18.361], [8.416, 4.334, 18.349], [9.324, -0.607, 18.253], [0.754, 6.048, 19.393], [2.715, 4.475, 21.795], [0.203, 2.687, 23.175], [4.397, 6.261, 18.236], [8.074, 7.842, 22.14], [9.587, 0.722, 23.462], [2.209, 0.822, 16.859], [9.904, 4.447, 19.945], [7.253, 8.406, 19.926], [7.071, 9.635, 22.138], [0.643, 2.673, 19.463], [9.608, 4.513, 23.515], [6.463, 2.626, 12.683], [5.088, 7.69, 21.357], [7.41, 3.753, 20.009], [0.44, 1.8, 12.642], [3.633, 6.065, 22.856], [3.999, 9.823, 22.042], [3.894, 8.414, 16.298], [1.728, 6.396, 17.62], [5.489, 2.344, 17.04], [6.399, 1.145, 20.849], [5.986, 8.991, 14.877], [0.379, 9.572, 23.068], [2.47, 5.227, 14.945], [9.768, 1.07, 20.153], [4.146, 0.691, 16.886], [2.098, 1.258, 13.634], [7.513, 10.197, 13.206], [1.384, 0.04, 15.21], [5.276, 8.375, 10.521], [9.607, 2.636, 18.034], [5.756, 1.845, 15.047], [7.132, 3.551, 11.021], [0.292, 6.166, 15.447], [8.536, 2.114, 13.733], [3.574, 4.463, 18.359], [3.269, 3.848, 11.68], [9.615, 7.997, 16.234], [8.343, 7.089, 14.03], [4.117, 3.827, 16.557], [4.28, 7.402, 14.212]]}, "run_times": ["melt and quench of 2 cells with the learned potential PET-MAD, 64 runs (162 atoms): 2,331 to 4,431 s each on 4 vCPUs (AMD EPYC, Intel Xeon).", "r²SCAN relaxation, 128 runs (162 atoms): 132 to 919 s each on 16 vCPUs (AMD EPYC, Intel Xeon).", "HSE06 single point, 4 runs (162 atoms): 407 to 680 s each on 16 vCPUs (AMD EPYC, Intel Xeon)."]}